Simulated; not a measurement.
{"formula": "LaRu4Sb12", "space_group": "Im-3", "property": "plasma frequency and Fermi velocity", "method": {"name": "r²SCAN", "program": "The DFT code and BoltzTraP2 26.3.1", "known_error": "In our tests on 28 metals, its plasma frequencies missed the measured ones by 13% in the median and were mostly too high, most of all in the magnets Fe and FeSn, at 1.7 and 2.6 times the measured."}, "notes": ["BoltzTraP2 interpolated the bands from 213 irreducible k-points. The sums over the Fermi surface are at 300 K, without spin–orbit coupling. The plasma frequency is Drude's, unscreened. All electrons are taken to have one mean free path λ, which isn't calculated. Correlations that make electrons heavier are left out."], "structure": {"cell": {"a": 9.337}, "sites": [["La", "2a", 0, 0, 0], ["Ru", "8c", 0.25, 0.25, 0.25], ["Sb", "24g", 0, 0.1582, 0.3413]], "relaxed_in": "r²SCAN", "starting_structure": "a calculated one from the Materials Project"}, "values": {"plasma_frequency_eV": 1.86, "rms_fermi_velocity_1e5_m_per_s": 2.45, "resistivity_times_mean_free_path_1e-16_ohm_m2": 38.1}, "ground_state": {"method": "r²SCAN", "program": "dft", "energy_above_hull_meV_per_atom": 0, "magnetic_order": "none"}, "notes_on_the_results": {"notes": ["The remaining notes are on the crystal's structure and ground state.", "The ground state's Fermi level lies about 0.7 eV below a gap of about 0.4 eV, with 1 hole between them for every 17 atoms."]}, "run_times": {"this_property": ["r²SCAN single point with band energies (17 atoms, 5×5×5 k-mesh, bands at 18 k-points): 22 s on 4 vCPUs (AMD EPYC).", "r²SCAN single point with band energies, 6 runs (17 atoms, 5×5×5 k-mesh): from 9 s (bands at 35 k-points) to 38 s (bands at 320 k-points) on 16 vCPUs (AMD EPYC), summing to 2.5 min.", "BoltzTraP2, band interpolation and Boltzmann transport, 4 runs (17 atoms, 6 bands): from 3 s (18 irreducible k-points) to 4 s (213 irreducible k-points) on 4 vCPUs (AMD EPYC), summing to 13 s.", "Together these used 43 vCPU-minutes."]}}